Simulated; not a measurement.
{"formula": "BaZrTeO6", "space_group": "P-31c", "property": "spin–orbit splittings at the band edges", "method": {"name": "r²SCAN with spin–orbit coupling", "program": "dft", "known_error": "In our tests on 11 semiconductors with no atom heavier than tellurium, r²SCAN's split-off energies were typically 5% under the measured ones (in Carrier and Wei, arXiv:cond-mat/0403409), while its gaps are usually too narrow, and its spin splittings have had only one test against measurement (Sakano et al., arXiv:1205.3005)."}, "notes": ["The bands, and so the gap, were made self-consistent with spin–orbit coupling, with no atom moved.", "The crystal has an inversion, which with time reversal keeps every level twofold, so no band's spins are split.", "The remaining notes are on the crystal's structure and ground state.", "The gap in r²SCAN is typically 20 to 30% too narrow, by our tests."], "structure": {"cell": {"a": 5.452, "c": 11.33}, "sites": [["Ba", "2b", 0, 0, 0], ["Zr", "2c", "1/3", "2/3", 0.25], ["Te", "2d", "2/3", "1/3", 0.25], ["O", "12i", 0.0236, 0.3977, 0.6527]], "relaxed_in": "r²SCAN", "starting_structure": "a calculated one from the Alexandria database"}, "values": {"r²SCAN_gap_without_the_coupling_eV": 3.51, "r²SCAN_gap_with_the_coupling_eV": 3.51, "valence_top_at": "Γ", "conduction_bottom_at": "Γ", "valence_spin_splitting_meV": 0, "valence_spin_splitting_coefficient_α_eV_Å": 0, "conduction_spin_splitting_meV": 0, "conduction_spin_splitting_coefficient_α_eV_Å": 0}, "ground_state": {"method": "r²SCAN", "program": "dft", "energy_above_hull_meV_per_atom": 12, "magnetic_order": "none"}, "notes_on_the_results": {"notes": ["Without the coupling, neither edge is a threefold level that lies clear of the other bands, so no split-off energy is given."]}, "run_times": {"this_property": ["r²SCAN+SOC single point with band energies (18 atoms, 48 k-points, with a search for the band edges over many further k-points): 21 s on 16 vCPUs (AMD EPYC)."]}}